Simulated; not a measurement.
{"formula": "EuCu(SeO3)2", "space_group": "C2/c", "property": "Bader charges", "method": {"name": "r²SCAN+U (U = 3 eV on Cu), with Bader's analysis of the density", "program": "our DFT code", "known_error": "In our tests on over 100 crystals, our DFT code's and VASP's mean charges of an element differed by 0.01 e in the median, and by about 0.3 e at most, in perchlorates, where our DFT code's match a calculation with all the electrons."}, "notes": ["A Bader charge is not an oxidation state: in a salt it's usually smaller, and in an alloy it also counts how the atoms share the space.", "Our own script averages the atoms' charges, and gives any maximum of the density on a bond between two like atoms of a non-metal or metalloid to those atoms.", "Electrons between the atoms, as in an electride, count as an atom's unless the density has a maximum there.", "The remaining notes are on the crystal's structure and ground state.", "r²SCAN can make the volume of a compound of divalent Eu 5% too small.", "r²SCAN+U can choose the wrong magnetic order, or give one to a crystal that really has none."], "caution": "The crystal's structure or ground state is in some doubt; see the notes after the results.", "structure": {"cell": {"a": 7.844, "b": 5.237, "c": 14.435, "beta": 91.84}, "sites": [["Eu", "4e", 0, 0.0677, 0.25], ["Cu", "4a", 0, 0, 0], ["Se", "8f", 0.1471, 0.5011, 0.4033], ["O", "8f", 0.05, 0.2092, 0.8877], ["O", "8f", 0.024, 0.2968, 0.0908], ["O", "8f", 0.2058, 0.4312, 0.2946]], "relaxed_in": "r²SCAN+U (U = 3 eV on Cu)", "starting_structure": "a calculated one from the Open Quantum Materials Database"}, "values": {"mean_charges_e": {"Eu": 1.98, "Cu": 0.97, "Se": 2.03, "O": -1.17}, "mean_basin_volumes_Å3": {"Eu": 16.8, "Cu": 12.0, "Se": 14.9, "O": 14.9}}, "ground_state": {"method": "r²SCAN+U", "program": "our DFT code", "energy_above_hull_meV_per_atom": 1, "magnetic_order": "ferrimagnetic", "kind_of_order_is_decided_in_this_method": false}, "notes_on_the_results": {"notes": ["The remaining notes are on the crystal's structure and ground state.", "The magnetic order is undecided, since the lowest states are too close to rank with confidence.", "r²SCAN puts europium's filled 4f states too high, which often closes a gap, and then makes its magnetic order unreliable. In that functional the crystal's electrons nearly fill whole bands, so the real one may well be a semiconductor."]}, "run_times": {"this_property": ["Our DFT code, r²SCAN+U single point with Bader charges (20 atoms, 384 k-points, spin-polarised): 4.7 min on 16 vCPUs (Intel Xeon)."]}}